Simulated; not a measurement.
{"title": "Electromigration: the electrons' wind on Hf as it jumps into a vacancy of HfSi", "method": "Plane-wave PAW DFT, at 570 eV with a Fermi–Dirac smearing of 0.1 eV and no spin–orbit coupling, in a cell of 128 sites at the cold lattice. r²SCAN relaxed this named jump's ends, from shaken starts, and its path, by a nudged elastic band of five images that also tried three routes to the side, and searched its start and top for lower electronic states. Other routes through the crystal weren't searched here. On a spline through that band, and with no further relaxation, 13 images gave self-consistent Hamiltonians on 4×4×4 k-points, which the program projected on s, p and d orbitals on 2×2×2. The highest energy is that of a parabola through the top three. The wind is from our own script, and not from that program. It sets each Hamiltonian into the infinite crystal, solves for the scattered waves at the Fermi level (broadened by 0.06 eV) to all orders, fills them as a current would with one relaxation time for all, and sums their work on the atom and its yielding neighbours. Between images it interpolates the Hamiltonians by a cubic, and takes more points of that wherever the force peaks. PBEsol, RPBE and LAK take the same path, scaled to each one's own volume of the crystal, and start from the same spin state. This is a jump in the bulk, whereas atoms in a thin line mostly move along its boundaries and faces. LAK's energies aren't given.", "our tests": "From cells of 64 sites to ones of 108 or 125, r²SCAN's K changed by 1 to 11% for the own atoms of Al, Cu and Mo, by 9 µΩ·cm (over half of a value near zero) for Rh's, and by 40% for Ni in NiAl. From about 100 sites to twice as many, it changed by 7% for that jump and by 4% for one of Al in CuAl2. Twice as many images changed it by 2% or less for Mn in Cu and Nb in Al3Nb, by 3 and 12 µΩ·cm (17% and nearly all, of values near zero) for Ir in IrAl and Rh in RhSi, and by 6 to 48% for Co in Cu, Rh, Ir, W and Co2Si, whose electronic state seems to switch on the way. A band of 11 images changed it by at most 5% in five crooked jumps, and twice the broadening raised Mo's by 11%. On unrelaxed jumps in PBEsol, a rough second route through the program's own linear response gave the force at the top within about 15% in Cu and Al and 35% in Mo. The single relaxation time is untested, and matters most where electrons and holes nearly cancel.", "lab check": "This method missed its lab check. Against 14 firmly measured effective charges times resistivities, nearly all in noble or simple metals, the main method had the wrong sign in 1 (sodium, whose cold cell distorted), and erred by a factor of 1.7 on average, with a wrong sign counted as tenfold. Against 14 less certain ones it had the wrong sign in 4, and the factor was 3.3. In transition metals its sign was wrong in 3 of 4. Most measurements include the direct force, and laboratories differ severalfold. We found none for Ru, Mo, Rh, Ir, W or a compound.", "host": {"formula": "HfSi", "structure": "FeB type", "space group": "Pnma (62)", "a, b and c in r²SCAN, Å": [6.869, 3.771, 5.227]}, "jump": {"sites": "from the Hf site to another", "length, Å": 3.38, "in units of a, b and c": [0.15, 0.5, 0.5], "its path, in r²SCAN": "With its copies this jump leads only within layers. By itself it then carries matter only that way, so K along the jump needn't be that of the drift."}, "result": {"about": "K is the current's work over the whole jump, divided by the jump's length, the charge e and the current density. It's negative where the atom is pushed along the electrons' flow, towards the anode, and K over the metal's resistivity is the wind's part of this jump's effective charge Z*. The field's direct force isn't in it. An element's measured Z* combines all the jumps that carry it through the crystal, and a solute's also has the flow of vacancies around it.", "the wind's coefficient K, in µΩ·cm, for a current along the jump": {"r²SCAN": -107, "PBEsol": -101, "RPBE": -113, "LAK": -115}, "K with the Fermi level 0.05 eV lower and higher, in r²SCAN": [-122, -99], "direction": "As calculated, with the current along the jump, the wind pushes it along the electrons' flow in each method, and their range is 13% of their mean. K's real sign may be the opposite, since this method often had the wrong sign against the few, uncertain measurements in transition metals.", "K for other currents, over the jump's length in their direction, in r²SCAN": {"along b": -136, "along c": -58}, "the size of its mean force at 10 MA/cm², in r²SCAN, eV/µm": 0.11, "the highest energy over the start, with no current, eV": {"r²SCAN": 4.09, "PBEsol": 4.09, "RPBE": 3.79}, "rates": {"about": "The common logarithm of (kT/h) exp(−E/kT), per second, for this jump once the vacancy is there, with the highest energy as E. The prefactor is assumed, so it may be a power of ten or two off. In our tests, larger cells changed such barriers by up to 7%, or by up to about 2.5 powers of ten at 105 °C.", "105 °C": {"r²SCAN": -41.6, "PBEsol": -41.6, "RPBE": -37.6}, "400 °C": {"r²SCAN": -17.5, "PBEsol": -17.5, "RPBE": -15.2}}}, "along the path, in r²SCAN": {"the atom's progress along the jump at each image, Å": [-0.01, 0.2, 0.44, 0.73, 1.05, 1.37, 1.68, 2.0, 2.32, 2.63, 2.92, 3.17, 3.39], "energy at each image, eV": [0.0, 0.24, 0.94, 2.0, 3.11, 3.85, 4.09, 3.86, 3.12, 2.02, 0.97, 0.26, 0.0], "K in each stretch between images, µΩ·cm": [238, 254, 68, -314, -418, -283, -378, -434, -157, 165, 223, 144], "its nearest atoms in r²SCAN, Å": {"at the start": ["2 Si at 2.69", "3 Si at 2.70", "1 Si at 2.83", "1 Si at 2.85"], "at the top": ["1 Si at 2.45", "1 Si at 2.51", "1 Si at 2.61", "1 Hf at 2.94", "1 Si at 2.94"]}, "the whole defect's resistivity, µΩ·cm per at.%": {"by our script, with Ziman's formula, along the jump": {"at the start": 88.5, "at the middle image": 158.0}}}, "series": ["The electrons' wind on the host atoms in conductors for wiring"], "structures, in r²SCAN": {"crystal": {"primitive vectors, Å": [[0.0, 3.7706, 0.0], [0.0, 0.0, 5.2267], [6.869, 0.0, 0.0]], "atoms, Å": ["Hf 1.2055 0.9426 1.956", "Hf 5.6635 2.828 3.2708", "Hf 2.229 2.828 4.5693", "Hf 4.64 0.9426 0.6574", "Si 0.2951 0.9426 4.4999", "Si 6.5739 2.828 0.7268", "Si 3.1394 2.828 1.8866", "Si 3.7296 0.9426 3.3401"], "supercell, in primitive vectors": [[0, 0, 2], [2, 2, 1], [-2, 2, -1]]}, "the jump's two sites, Å": [[1.2055, 0.9426, 1.956], [2.229, 2.8279, 4.5693]], "the atom and its nearest at the start, from its first site": ["Hf -0.002 0 -0.009", "Si 1.915 1.885 -0.054", "Si -1.498 -1.88 -1.225", "Si 1.954 -1.86 -0.05", "Si -1.506 1.886 -1.223", "Si -0.824 0.066 2.566", "Si -0.914 0.004 -2.686", "Si 2.448 0.074 1.435", "Hf -2.413 -1.874 1.323", "Hf -2.429 1.886 1.313", "Hf 1.026 -1.879 -2.605", "Hf 1.028 1.886 -2.618", "Hf 1.018 -1.884 2.609", "Hf -3.435 0.001 -1.303", "Hf 3.441 0.011 -1.299", "Hf 0.009 -3.759 0.003", "Hf -0.002 3.773 -0.009", "Si -4.346 0.001 1.386", "Si -0.823 3.705 2.566", "Si 2.529 -0.002 -3.843"], "the atom and its nearest at the top, from its first site": ["Hf 0.294 1.174 1.223", "Si -1.146 -0.121 2.723", "Si 2.161 2.005 -0.23", "Si 2.608 -0.013 1.388", "Si -1.414 1.804 -1.083", "Hf -2.555 1.883 1.359", "Hf 0.061 3.86 -0.07", "Si -0.808 3.664 2.497", "Si 2.475 3.709 1.405", "Si -1.509 1.88 3.993", "Hf 0.993 -1.853 2.607", "Si 1.861 -1.807 -0.041", "Hf 1.029 1.877 -2.607", "Hf -2.461 -1.917 1.313", "Hf -0.031 -0.001 5.234", "Si -0.903 -0.011 -2.65", "Si -1.438 -1.836 -1.184", "Hf 3.478 -0.017 -1.322", "Si 1.924 1.882 5.12", "Hf 4.52 1.904 1.299", "Hf 3.46 0.009 3.922"]}, "run_times": ["r²SCAN relaxation of the perfect crystal (8 atoms): 45 s on 8 vCPUs (AMD EPYC).", "r²SCAN relaxations and nudged elastic band in the DFT code, in which at least one calculation stopped for want of memory (127 atoms): 6,664 s on 16 vCPUs (Intel Xeon 6975P-C).", "r²SCAN relaxations and nudged elastic band in the DFT code (127 atoms): 243 s on one H100.", "r²SCAN single points along a jump, with their models in local orbitals, in the DFT code (127 atoms): 12,217 s on 32 vCPUs (Intel Xeon).", "PBEsol stresses of the perfect crystal, for its volume, in the DFT code (8 atoms): 83 s on 8 vCPUs (AMD EPYC).", "PBEsol single points along a jump, with their models in local orbitals, in the DFT code (127 atoms): 6,639 s on 32 vCPUs (AMD EPYC).", "RPBE stresses of the perfect crystal, for its volume, in the DFT code (8 atoms): 84 s on 8 vCPUs (AMD EPYC).", "RPBE single points along a jump, with their models in local orbitals, in the DFT code (127 atoms): 7,260 s on 32 vCPUs (AMD EPYC).", "LAK stresses of the perfect crystal, for its volume, in the DFT code (8 atoms): 76 s on 8 vCPUs (AMD EPYC).", "LAK single points along a jump, with their models in local orbitals, in the DFT code (127 atoms): 8,812 s on 32 vCPUs (AMD EPYC).", "r²SCAN residual resistivity in the DFT code, in which at least one calculation stopped for want of memory: 119 s on 16 vCPUs (Intel Xeon 6975P-C).", "r²SCAN residual resistivity in the DFT code (127 atoms): 38 s on one H100."]}